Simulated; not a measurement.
{"formula": "EuMg2Sb2", "space_group": "P-3m1", "property": "the gap and the moments in a hybrid functional", "method": {"name": "a hybrid functional, starting from the crystal as relaxed in r²SCAN+rVV10", "program": "our DFT code", "settings": {"hybrid": "r2SCAN0"}, "run_in": "r²SCAN0", "as_run": ["Our DFT code calculated the crystal as relaxed in r²SCAN+rVV10, with no atom moved and in its magnetic order, in r²SCAN0, which has 25% exact exchange at every range, with the rest of exchange and correlation from r²SCAN."], "in_general": "Bands and any moments are made self-consistent in the hybrid from the ground state's magnetic order, with atoms held and without spin–orbit coupling. The less a crystal screens, the more exact exchange it needs. In our tests against 125 nonmagnetic solids' measured gaps, HSE06 was mostly nearer where PBE0 gave under 5 eV, which averaged 0.5 too wide. PBE0 was nearer above. Beyond 6.5 eV both fell short. Our DFT code gives the levels and the moments, and our own scripts find the band edges among them.", "caveats": ["With divalent europium a hybrid's gap can depend on the code. In HSE06, on the same structures of 18 such crystals, VASP's gap was 6 to about 75% narrower than that of our DFT code, with a median of 13%. The difference was mostly about 0.2 eV, so it matters most in narrow gaps. Our DFT code is probably nearer to HSE06's own result, since its all-electron and PAW gaps agreed within 3% in three such crystals, though no independent code has confirmed that."]}, "notes": ["Our DFT code calculated the crystal as relaxed in r²SCAN+rVV10, with no atom moved and in its magnetic order, in r²SCAN0, which has 25% exact exchange at every range, with the rest of exchange and correlation from r²SCAN."], "values": {"band_gap_by_r²SCAN0_in_eV": 1.89}, "structure": {"cell": {"a": 4.684, "c": 7.655}, "sites": [["Eu", "1a", 0, 0, 0], ["Mg", "2d", "1/3", "2/3", 0.3695], ["Sb", "2d", "1/3", "2/3", 0.7487]], "relaxed_in": "r²SCAN+rVV10", "starting_structure": "a measured one from the Crystallography Open Database"}, "notes_on_the_results": {"notes": ["Band gap (r²SCAN0): 1.89 eV, indirect. The least direct gap is 2.72 eV. That is in the zone of the magnetic cell, which is twice as large as the crystal's primitive cell and folds its bands. r²SCAN+rVV10's own gap is 0.12 eV, and its least direct gap is 0.25 eV. With divalent europium this gap depends on the code: VASP's is usually narrower than our DFT code's.", "Moments in r²SCAN0: Eu 6.98 (6.92 before) μB, with a net moment of 0.00 μB per formula unit."]}, "run_times": {"this_calculation": ["Our DFT code, r²SCAN0 single point (10 atoms, 36 k-points, spin-polarised): 46 s on 16 vCPUs (Intel Xeon).", "Our DFT code, r²SCAN0 single point with band energies, 2 runs (10 atoms, 36 k-points, spin-polarised): 68 s (bands at 5 k-points) and 72 s (bands at 3 k-points) on 16 vCPUs (AMD EPYC).", "Together these used 50 vCPU-minutes."]}}